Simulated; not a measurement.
{"formula": "Y4Ni2In5", "space_group": "P2/m", "property": "electric field gradients and quadrupole couplings", "method": {"name": "r²SCAN", "program": "our DFT code", "known_error": "In our tests on 74 crystals, 83 quadrupole couplings of various elements lay typically 10% from the measured ones, and within 25% four times in five, though small ones can be far off."}, "notes": ["The gradients are for atoms at rest. Vzz is the tensor's principal value of largest size. A coupling is the size of eQVzz/h, for the isotope's tabulated quadrupole moment Q (Stone, IAEA, INDC(NDS)-0833, 2021). A site's number counts its element's sites in the structure's order.", "Spin–orbit coupling is left out, which can move the gradients at and beside In. In our tests it moved some heavy elements' by next to nothing, and Bi's in Bi₂Se₃ by over half.", "The gradient at Ni is less sure than the known error says. In our repeats of gradients over 0.3 × 10²¹ V/m² that passed our other checks, our DFT code's and VASP's sizes differed by over a quarter at 17 of 48 sites of Ni and 12 of 44 of Ir, against 4% of all others."], "caution": "Some of these results are doubtful; see the notes after them.", "values": {"sites": {"Y1": {"Vzz_1e21_V_per_m2": 1.66, "asymmetry": 0.51}, "Y2": {"Vzz_1e21_V_per_m2": 2.64, "asymmetry": 0.11}, "Ni": {"Vzz_1e21_V_per_m2": 6.21, "asymmetry": 0.28, "isotope": "61Ni", "quadrupole_coupling_size_MHz": 24.3, "highest_NQR_line_MHz": 12.3}, "In1": {"Vzz_1e21_V_per_m2": -15.3, "asymmetry": 0.08, "Vzz_axis": "at 59° to its shortest bond (to In)", "isotope": "115In", "quadrupole_coupling_size_MHz": 286, "highest_NQR_line_MHz": 47.7}, "In2": {"Vzz_1e21_V_per_m2": -11.4, "asymmetry": 0.01, "Vzz_axis": "at 17° to its shortest bond (to Ni)", "isotope": "115In", "quadrupole_coupling_size_MHz": 212, "highest_NQR_line_MHz": 35.4}, "In3": {"Vzz_1e21_V_per_m2": -10.5, "asymmetry": 0.03, "Vzz_axis": "at 18° to its shortest bond (to Ni)", "isotope": "115In", "quadrupole_coupling_size_MHz": 195, "highest_NQR_line_MHz": 32.5}}}, "structure": {"cell": {"a": 7.602, "b": 3.587, "c": 9.447, "beta": 94.28}, "sites": [["Y", "2m", 0.2826, 0, 0.5589], ["Y", "2m", 0.3243, 0, 0.1516], ["Ni", "2n", 0.4326, 0.5, 0.369], ["In", "1b", 0, 0.5, 0], ["In", "2n", 0.0515, 0.5, 0.3251], ["In", "2n", 0.3303, 0.5, 0.8487]], "relaxed_in": "r²SCAN", "starting_structure": "a calculated one from the Alexandria database"}, "ground_state": {"method": "r²SCAN", "program": "our DFT code", "energy_above_hull_meV_per_atom": 55, "magnetic_order": "none"}, "notes_on_the_results": {"notes": ["By Löwdin's projections, In1's p orbital along the axis of Vzz holds 0.86 electrons, and the two across it 0.64 each on average; In2's p orbital along the axis of Vzz holds 0.88 electrons, and the two across it 0.70 each on average; In3's p orbital along the axis of Vzz holds 0.86 electrons, and the two across it 0.71 each on average. These counts move charge from anions to cations, so they compare only between sites with like neighbours, and to about 0.03 electron. In our tests such counts followed large changes of a gradient, but not always those of about 10%.", "At Y1, Y2 and Ni, a coarser mesh of k-points may change the gradient by up to a quarter, or by 0.04 × 10²¹ V/m² where it is small."]}, "run_times": {"this_property": ["Our DFT code, r²SCAN single point with electric field gradients, 2 runs (11 atoms): 14 s (360 k-points) and 33 s (720 k-points) on 16 vCPUs (AMD EPYC).", "Our DFT code, r²SCAN single point (11 atoms, 360 k-points): 19 s on 16 vCPUs (AMD EPYC).", "Together these used 18 vCPU-minutes."]}}